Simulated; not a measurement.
{"formula": "La3MgNi8", "space_group": "R3m", "property": "electron–phonon coupling and superconductivity", "method": {"name": "Harmonic phonons and their coupling to the electrons by linear response in r²SCAN, without spin–orbit coupling, and then the isotropic Eliashberg equations, with an assumed μ* of 0.13, the conventional value (arXiv:cond-mat/9604124), which we take at the phonons' root mean square energy", "program": "dft", "known_error": "In our tests on 39 superconductors it gave 0.3 to 5.5 times the measured transition temperature, and typically 1.3 times, on 20 its λ was typically 1.5 times the value inferred from experiment, and a few metals that hardly superconduct, or don't, got transitions of up to 12 K."}, "notes": ["The mesh of phonons stands for a supercell 14 Å wide. The electrons' smearing of 0.4 eV, with which the phonons were calculated, can hide a weak charge-density wave. For the sums over the Fermi surface, the phonons and their coupling were interpolated onto a much denser mesh.", "With an eighth of the points on the mesh for the Fermi surface, λ comes out within 1%. The full mesh's density of states is within 3% of the converged one. The phonons' own mesh wasn't refined. At q = (0, 0, 1.5) and q = (0.5, 0, 0.5) in the reciprocal axes of the cell that is given, where a distortion would double the primitive cell, the phonons are merely interpolated, so an instability there could be missed.", "A transition temperature of zero means that none was found down to 0.1 K."], "structure": {"cell": {"a": 5.057, "c": 25.125}, "sites": [["La", "3a", 0, 0, 0], ["La", "3a", 0, 0, 0.1269], ["La", "3a", 0, 0, 0.5097], ["Mg", "3a", 0, 0, 0.6312], ["Ni", "3a", 0, 0, 0.3154], ["Ni", "3a", 0, 0, 0.8169], ["Ni", "9b", 0.1672, 0.8328, 0.9024], ["Ni", "9b", 0.1688, 0.8312, 0.3973]], "relaxed_in": "r²SCAN", "starting_structure": "a calculated one from the Alexandria database"}, "values": {"electron_phonon_coupling_lambda": 0.25, "lambda_by_the_element_that_moves": {"La": 0.09, "Mg": 0.01, "Ni": 0.15}, "three_lowest_branches_share_of_lambda_percent": 21, "most_strongly_coupled_share_of_the_zone_that_gives_half_of_lambda_percent": 43, "superconducting_temperature_K": 0.0, "superconducting_temperature_at_other_mu_star_K": {"0.10": 0, "0.16": 0}, "superconducting_temperature_anisotropic_K": 0.0, "sommerfeld_coefficient_with_phonon_enhancement_mJ_per_K2_per_mol_of_formula_units": 18, "states_of_both_spins_at_fermi_level_per_eV_per_atom": 0.51, "plasma_energy_eV": 2.0, "root_mean_square_fermi_speed_1e6_m_per_s": 0.22, "coupling_weighted_logarithmic_mean_phonon_energy_meV": 13, "coupling_weighted_root_mean_square_phonon_energy_meV": 16, "lambda_times_mean_square_phonon_energy_meV2": 67, "phonon_energy_below_which_half_of_lambda_lies_meV": 15, "highest_phonon_energy_meV": 31}, "ground_state": {"method": "r²SCAN", "program": "dft", "energy_above_hull_meV_per_atom": 3, "magnetic_order": "none"}, "run_times": {"this_property": ["r²SCAN single point, 2 runs (12 atoms): 12 s (49 k-points) and 66 s (500 k-points) on 4 vCPUs (Intel Xeon).", "r²SCAN relaxation (12 atoms, 242 k-points, 2 steps): 5 s on 16 vCPUs (AMD EPYC).", "r²SCAN DFPT electron–phonon coupling with its ground state, Boltzmann resistivity and Eliashberg equations (12 atoms, 128 k-points, 16-point q-mesh, 3,456-point fine k- and q-mesh): 43 min on 60 vCPUs (Intel Xeon).", "Together these used 43 vCPU-hours."]}}